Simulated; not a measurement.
{"formula": "AgBi3O2(PO4)2", "space_group": "P1", "property": "point defect", "of": {"defect": "C on O's site", "site": ["O", "1a", 0.2132, 0.5123, 0.7303]}, "method": {"name": "HSE06 supercell at one k-point, with the atoms held where r²SCAN left them after a search in PBEsol, and corrected for its size", "program": "VASP 6.6.1, with our DFT code for the band gap and the permittivities, and pydefect 0.10.1 for the correction"}, "notes": ["Each charge's spin was chosen at a k-point that splits degenerate levels, and in PBEsol unless another came close there, so a higher one may be the true one. Only the nearest neighbours are listed, so longer bonds may be left out.", "In such a compound of Bi, HSE06's gap may be too wide as well as too narrow, and the levels' depths err with it.", "The remaining notes are on the crystal's structure and ground state.", "r²SCAN puts Cu's and Ag's filled d levels too high, so such a compound's gap is typically 0.8 to 1.5 eV too narrow, and can close.", "With spin–orbit coupling a gap in r²SCAN is usually too narrow, so it needn't be nearer the real one than the gap without."], "caution": "Some of these results are doubtful; see the notes after them.", "structure": {"cell": {"a": 5.673, "b": 6.636, "c": 6.885, "alpha": 105.64, "beta": 109.56, "gamma": 99.34}, "sites": [["Ag", "1a", 0, 0, 0], ["Bi", "1a", 0.18, 0.5857, 0.072], ["Bi", "1a", 0.4304, 0.1922, 0.7336], ["Bi", "1a", 0.7499, 0.4104, 0.327], ["P", "1a", 0.3911, 0.6506, 0.6555], ["P", "1a", 0.8098, 0.9665, 0.4295], ["O", "1a", 0.2112, 0.6411, 0.4251], ["O", "1a", 0.2132, 0.5123, 0.7303], ["O", "1a", 0.3527, 0.3189, 0.064], ["O", "1a", 0.5036, 0.8876, 0.8157], ["O", "1a", 0.5965, 0.0818, 0.4408], ["O", "1a", 0.6054, 0.5406, 0.6436], ["O", "1a", 0.6696, 0.7254, 0.2754], ["O", "1a", 0.8249, 0.3502, 0.0138], ["O", "1a", 0.9751, 0.0839, 0.3334], ["O", "1a", 0.9912, 0.9746, 0.6555]], "relaxed_in": "r²SCAN", "starting_structure": "a guess, made by putting other elements into another crystal's structure, and relaxing or resizing it with learned potentials"}, "values": {"host_band_gap_eV": 3.72, "stable_charges": [0, -2], "further_charges_may_be_stable": true, "transition_levels": [{"charges": "0/-2", "above_valence_band_eV": 1.46, "below_conduction_band_eV": 2.26}]}, "ground_state": {"method": "r²SCAN", "program": "our DFT code", "energy_above_hull_meV_per_atom": 5, "magnetic_order": "none"}, "notes_on_the_results": {"notes": ["Charges from 0 to −2 were calculated, in a supercell of 80 atoms whose images lie 10.8 Å apart. There, at one mean-value k-point, away from Γ, VASP relaxed twelve defect structures with PBEsol, and then, with r²SCAN, the best at each charge that the defect held. A relaxation stops, often at its first step in the second functional, once it is predicted to gain under 4 meV more in the first or 8 meV in the second, and that gain is counted. One that runs out of steps may have up to 50 meV left. The size correction (after Kumagai and Oba) uses a static permittivity of 17 to 32 by axis. Of three sites it is on the one that is lowest at a charge of −2, by 0.28 and 0.38 eV in PBEsol. Its other charges were started only there, and on another site its levels may differ. Of the ten sites that O has, only three were calculated.", "VASP then ran HSE06 on four of the defect's structures and on the perfect cell, with the atoms held. Those are the states that were stable in r²SCAN or might become so, and the hybrid hasn't tested any other charge. The valence-band top is the perfect cell's highest level, moved by r²SCAN's step from its k-point to the true top, and the gap of 3.7 eV is HSE06's by our DFT code. These values leave out spin–orbit coupling, which narrows the ground state's gap by 0.46 eV.", "As the Fermi level rises through the gap, the defect's charge goes from 0 to −2. (0/−2) lies 1.46 eV above the valence-band top and 2.26 eV below the conduction-band bottom. It takes more than one electron at once, but there the charge −1 lies 0.01 eV higher, so near that a negative U isn't shown. No positive state was found to be stable in the gap.", "Counting from the valence-band top, the study from r²SCAN's energies, in the same gap, has (0/−1) at 1.51 eV; (−1/−2) at 1.58 eV.", "At a charge of −2, it has 1 P at 1.71 Å and 3 Bi at 2.22 to 2.43 Å, where O had 1 P at 1.56 Å and 1 Bi at 2.35 Å. At a charge of 0, with two unpaired electrons and 57% of the atoms' spin on one C, it has 1 P at 1.76 Å and 1 Bi at 2.33 Å, where O had 1 P at 1.56 Å and 1 Bi at 2.35 Å.", "No run was made at a positive charge, since the search stops where PBEsol shows no level of the defect's own for more holes, so such a state isn't ruled out."], "on_the_method": {"known_error": "Only two deep acceptors' levels were checked, which were 0.06 and 0.13 eV deeper than measured."}}, "run_times": {"this_property": ["Our DFT code, r²SCAN single point (16 atoms, 48 k-points): 19 s on 4 vCPUs (AMD EPYC).", "Our DFT code, HSE06 single point with band energies (16 atoms, 48 k-points, bands at 3 k-points): 3.0 min on 16 vCPUs (AMD EPYC).", "Our DFT code, r²SCAN single point with band energies (16 atoms, 100 k-points, bands at 4 k-points): 12 s on 16 vCPUs (AMD EPYC).", "Our DFT code, r²SCAN DFPT Γ-point phonons, permittivity and Born charges with their ground state (16 atoms, 80 k-points, further k-points of its own for the field's response): 92 s on 16 vCPUs (AMD EPYC).", "pydefect, finite-size charge corrections, 20 runs: 2 to 7 s each on 4 vCPUs (AMD EPYC), summing to 68 s.", "Its runs, timed or not, include those on the perfect crystal, and the semilocal search for the defect's structures."]}}